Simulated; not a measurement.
{"formula": "C8H12O5", "space_group": "P-1", "property": "Bader charges", "method": {"name": "r²SCAN+rVV10, with Bader's analysis of the density", "program": "our DFT code", "known_error": "In our tests on over 100 crystals, our DFT code's and VASP's mean charges of an element differed by 0.01 e in the median, and by about 0.3 e at most, in perchlorates, where our DFT code's match a calculation with all the electrons."}, "notes": ["Sites are numbered by element in the order of the structure's list, and are given only where an element's atoms differ by 0.05 e or more.", "A Bader charge is not an oxidation state: in a salt it's usually smaller, and in an alloy it also counts how the atoms share the space.", "Our own script averages the atoms' charges, and gives any maximum of the density on a bond between two like atoms of a non-metal or metalloid to those atoms.", "The remaining notes are on the crystal's structure and ground state.", "In a crystal of molecules, the gap in r²SCAN+rVV10 was typically 35 to 45% narrower than by G₀W₀ in our tests."], "values": {"mean_charges_e": {"C": 0.43, "H": 0.11, "O": -0.95}, "charges_of_unlike_sites_e": {"C1": -0.02, "C2": -0.06, "C3": 0.49, "C4": 1.64, "C5": -0.02, "C6": -0.02, "C7": 0.5, "C8": 0.95, "H1": 0.1, "H2": 0.07, "H3": 0.04, "H4": 0.04, "H5": 0.06, "H6": 0.12, "H7": 0.03, "H8": 0.06, "H9": 0.05, "H10": 0.66, "H11": 0.04, "H12": 0.04, "O1": -0.59, "O2": -1.25, "O3": -1.23, "O4": -0.58, "O5": -1.12}, "mean_basin_volumes_Å3": {"C": 8.0, "H": 5.9, "O": 14.5}}, "structure": {"cell": {"a": 5.763, "b": 5.849, "c": 14.39, "alpha": 91.41, "beta": 98.76, "gamma": 118.45}, "sites": [["C", "2i", 0.0158, 0.0394, 0.1603], ["C", "2i", 0.0904, 0.8555, 0.1616], ["C", "2i", 0.1522, 0.2813, 0.229], ["C", "2i", 0.2047, 0.9791, 0.9126], ["C", "2i", 0.2056, 0.437, 0.6257], ["C", "2i", 0.3395, 0.1078, 0.5741], ["C", "2i", 0.4033, 0.4902, 0.1985], ["C", "2i", 0.4154, 0.3485, 0.6393], ["H", "2i", 0.0147, 0.3171, 0.8896], ["H", "2i", 0.0145, 0.3569, 0.2364], ["H", "2i", 0.0188, 0.2843, 0.6424], ["H", "2i", 0.1704, 0.4711, 0.552], ["H", "2i", 0.1518, 0.9492, 0.588], ["H", "2i", 0.2541, 0.8722, 0.2149], ["H", "2i", 0.2701, 0.6182, 0.6699], ["H", "2i", 0.312, 0.1461, 0.5007], ["H", "2i", 0.351, 0.5544, 0.1318], ["H", "2i", 0.4763, 0.1862, 0.018], ["H", "2i", 0.4654, 0.592, 0.812], ["H", "2i", 0.496, 0.0521, 0.588], ["O", "2i", 0.233, 0.2182, 0.3195], ["O", "2i", 0.2697, 0.8058, 0.9147], ["O", "2i", 0.3242, 0.1897, 0.9741], ["O", "2i", 0.3355, 0.4585, 0.3829], ["O", "2i", 0.4641, 0.2869, 0.7332]], "relaxed_in": "r²SCAN+rVV10", "starting_structure": "a measured one from the Crystallography Open Database"}, "ground_state": {"method": "r²SCAN+rVV10", "program": "our DFT code", "energy_above_hull_meV_per_atom": 312, "magnetic_order": "none"}, "notes_on_the_results": {"notes": ["The remaining notes are on the crystal's structure and ground state.", "Its volume ends 6% smaller than in the measured structure from which it began. The calculation leaves out thermal and zero-point expansion."]}, "run_times": {"this_property": ["Our DFT code, r²SCAN+rVV10 single point with Bader charges (50 atoms, 112 k-points): 28 s on 16 vCPUs (Intel Xeon)."]}}